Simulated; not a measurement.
{"subject": "SiGe with Al on 3.12% of the Si sites (7.3×10²⁰ cm⁻³)", "series": ["Dopants on 3.12% of the Si sites of SiGe (7.3×10²⁰ cm⁻³)", "Al on Si in SiGe"], "host": {"name": "SiGe", "space_group": "F-43m", "conventional_vectors_ang": {"a": [5.547, 0.0, 0.0], "b": [0.0, 5.547, 0.0], "c": [0.0, 0.0, 5.547]}, "about": "Its lattice was relaxed beforehand in our DFT code, with r²SCAN. It's an ordered model of an alloy whose real crystals are usually disordered.", "conduction_edge_at": "0.83 of the way from Γ to X", "valence_edge_at": "Γ"}, "cell": {"about": "One neutral dopant in a periodic cell with the undoped lattice, so the dopants form an ordered array, all of them substitutional, with no pairs, clusters or compensating defects. It doesn't show whether so much can be dissolved, or how much of it would be active in a real sample. In particular, one neutral dopant can't form a negative DX centre by taking another's electron.", "formula": "Ge32Si31Al", "nearest_dopants_apart_ang": 11.1, "vectors_ang": [[11.094, 0.0, 0.0], [0.0, 11.094, 0.0], [0.0, 0.0, 11.094]]}, "structure": {"method": "r²SCAN in VASP 6.6.1 (our patched build), on a k-mesh of 3×3×3, through Γ, with our own optimiser. PBEsol first relaxed 6 starts with no symmetry in a cell of 64 atoms: the dopant on its site, with its neighbours moved out or in, with a bond broken in either of two ways, and shaken. r²SCAN then relaxed the lowest few there, each with the symmetry that it nearly had, and the best once more with no symmetry and a bond stretched. A form with less symmetry is taken only if it's lower by about 0.03 eV. In r²SCAN, a dopant whose valence differs from the replaced atom's began with a moment, and unless one is given lost it, or was lower without it. A hybrid's own relaxation, which wasn't run, might trap a carrier that this leaves free.", "site": "Si site, beside 4 Ge", "point_group": "-43m", "keeps_the_site's_symmetry": true, "dopant's_move_ang": 0.0, "bonds_ang": ["Ge 2.438", "Ge 2.438", "Ge 2.438", "Ge 2.438"], "the_replaced_atom's_bonds_ang": ["Ge 2.402", "Ge 2.402", "Ge 2.402", "Ge 2.402"], "atoms_near_the_dopant_ang": ["Al 0.000 0.000 0.000", "Ge -1.408 -1.408 -1.408", "Ge -1.408 1.408 1.408", "Ge 1.408 -1.408 1.408", "Ge 1.408 1.408 -1.408", "Si -0.017 2.779 2.779", "Si 0.017 2.779 -2.779", "Si 0.017 -2.779 2.779", "Si -0.017 -2.779 -2.779", "Si 2.779 -0.017 2.779", "Si 2.779 0.017 -2.779", "Si 2.779 2.779 -0.017", "Si 2.779 -2.779 0.017", "Si -2.779 0.017 2.779", "Si -2.779 -0.017 -2.779", "Si -2.779 2.779 0.017", "Si -2.779 -2.779 -0.017"]}, "lattice_strain": {"method": "r²SCAN in VASP 6.6.1 (our patched build): the doped cell's stress, less the undoped cell's and corrected for the plane waves' cutoff and the forces left on its atoms, over the host's stiffness. This is the strain that would free the cell, to first order, averaged over the dopant's orientations. It includes the free carriers' own effect. The bands below are at the undoped lattice, and the gap's further change is the undoped host's under this strain, in r²SCAN.", "known_error": "Against measured lattices, for 17 dopants in Si, Ge, diamond, GaAs, GaSb and two oxides, the median error in the strain over the dopants' density was 0.25 Å³, or 9%, with every sign right, which passed our check. In those oxides, Nb's in SrTiO₃ was 1% too large, and Sn's in In₂O₃ 37% too small. It has no layered host.", "mean_linear_strain_percent": 0.109, "linear_strain_over_the_dopants'_density_ang3": 1.48, "gap's_further_change_eV": 0.005}, "bands": {"method": "Each method is a self-consistent run in VASP 6.6.1 (our patched build) on the structure above, with a Gaussian smearing of 0.08 eV and no spin–orbit coupling. Our own script unfolds its orbitals by projecting them on the host's Bloch states. A doped cell's band edge is where most of the weight of the host's edge state has gone, so the dopant's own states may lie in the gap beyond it. Where the dopant splits degenerate states, an edge or valley is the mean of those that fold onto one k-point of the cell. Changes are from the same cell with no dopant, and an edge's own shift is against the mean potential at the cores of the host's atoms beyond the dopant's neighbours. A share on an atom is that of the weight within all the atoms' spheres. Carriers count as free where over half of their orbital (or 35%, if that gives a whole number of them) lies on the host's few states nearest the edge, or nearly all on its nearest dozen, and the edge itself holds some. Two filled orbitals that share one such state evenly count as one. The plane waves reach 330 eV, with the PAW files Al_GW, Ge_GW and Si_GW. The undoped host's Fermi surface for that many carriers comes from fine k-meshes of its primitive cell, in the same method, at 0 K, and gives the rigid bands' values. The unfolded band's shift and slope at 4 pairs of k-points then give the values with the dopant, and those with the same carriers in a uniform background in its place. Those points lie away from the array's Bragg planes, on HSE06's surface for the nearest of 0.5, 1, 2 or 3 carriers in the cell. An ordered array also slows an orbital just by mixing in the host's states that it folds nearby, as a random alloy wouldn't. So the slope is divided by that which the same mixture of up to 14 of the nearest would have in the rigid bands. The Fermi level and the edges keep the array's repulsion between those states, except among nearly level ones, whose mean is taken. The optical mass is ne²/ε₀ωp², with ωp unscreened, so a measured plasma edge lies lower by about √ε∞. It has no enhancement by phonons. None of these functionals has the carriers' dynamical screening, which narrows a real doped crystal's gap, and only the hybrid has part of their exchange. The array folds host states near the valence edge onto each other, and the dopant's self-consistent potential mixes them. The scattering potential is the root-mean-square matrix element between those that first become nearly level, about 0.34 eV from the edge and 0.57 Å⁻¹ apart, times the cell's volume. Where a second band is nearly level at the same wavevector, the mean includes the element with it too, which may be zero by symmetry. In the Born approximation the rate of scattering between them goes as its square. It isn't a mobility, and says nothing of scattering between other states. It's left out where the dopant mixes them strongly with further levels.", "known_error": "The masses missed our check against measured plasma energies: for 10 pairs of host and dopant, HSE06's median error was 32%, and the meta-GGAs' 19 to 34%. In HSE06, Mo in In₂O₃ got no mass, and counts as a miss. P in Ge was within 1%, Sn in In₂O₃ about 10% too light, C in GaAs 45% too heavy, and Nb in SrTiO₃ 65% too light. Two labs' masses for Al in ZnO themselves differ by a factor of 1.8. The rise of the absorption edge, or of the Fermi level over the valence edge, missed our check: for 10 donors in oxides and GaN, HSE06's was always above the measured one, by a median of 0.24 eV, or 82%, and the meta-GGAs' by 0.23 to 0.29 eV. It had the right order in 39 of the 41 pairs of one lab's samples that differ by over 0.05 eV. The gap's narrowing by carriers missed our check: for Si in β-Ga₂O₃ and Zn in GaAs, HSE06 gave only about 12% of that inferred from measurements, and the meta-GGAs about 5%. In our tests on F in ZnO and Al in Si, a cutoff of 620 eV with finer grids moved the meta-GGAs' change of gap, Fermi level and mass by at most 1%. For Al in 54 atoms of Si, a finer k-mesh moved HSE06's by 3%, 1% and under 1%. The array's shape matters. For 147 dopants in two shapes of cell, scaled to one concentration, r²SCAN's change of gap differed by a median of 0.012 eV (28% of it), and for one in ten by over 0.04 eV, or more than its own size. Between two shapes of cell, for 120 donors and acceptors in r²SCAN, the dopant's effect on the Fermi level differed by a median of 0.006 eV (2% of its depth), and for one in ten by over 0.04 eV (9%). Its effect on the mass differed by under 4% of the mass for nine in ten.", "HSE06, a screened hybrid": {"k_mesh": "2×2×2, shifted off Γ", "spin": "It was run without spin.", "outcome": "Each dopant gives 1 free hole to the host's valence band, or 7.3×10²⁰ cm⁻³.", "undoped_gap_eV": 1.091, "gap_change_eV": -0.074, "conduction_edge": {"shift_eV": 0.048, "weight_kept_percent": 99, "on_the_dopant_percent": 0.7}, "valence_edge": {"shift_eV": 0.122, "weight_kept_percent": 97, "on_the_dopant_percent": 1.9}, "next_valleys": [{"band": "conduction", "at": "L", "from_the_edge_when_undoped_eV": 0.427, "change_eV": 0.022}], "free_holes": {"with_the_dopant": {"fermi_level_below_the_valence_edge_eV": 0.282, "fermi_level_below_the_conduction_edge_eV": 1.3, "optical_mass_in_electron_masses": 0.319, "unscreened_plasma_energy_eV": 1.78}, "undoped_in_a_uniform_background": {"gap_change_eV": -0.006, "fermi_level_below_the_valence_edge_eV": 0.295, "optical_mass_in_electron_masses": 0.316, "unscreened_plasma_energy_eV": 1.79}, "undoped_with_rigid_bands": {"fermi_level_below_the_valence_edge_eV": 0.291, "optical_mass_in_electron_masses": 0.318, "unscreened_plasma_energy_eV": 1.78, "states_at_the_fermi_level_per_eV_cm3": 4e+21}}, "band_at_the_fermi_surface": {"slope_over_the_undoped_band's": 0.99, "at_each_pair_of_k_points": [1.0, 1.0, 0.99, 0.99], "with_only_the_seven_nearest_put_down_to_the_array": 0.98, "with_the_array's_own_slowing": 0.96, "weight_kept_percent": 92, "on_the_dopant_percent": 2.5, "mostly_in_its_shell": "p", "on_the_replaced_atom_when_undoped_percent": 1.3}, "scattering_potential_for_holes_eV_ang3": 67.0}, "r²SCAN, a meta-GGA": {"k_mesh": "6×6×6, shifted off Γ", "spin": "It was run without spin.", "outcome": "Each dopant gives 1 free hole to the host's valence band, or 7.3×10²⁰ cm⁻³.", "undoped_gap_eV": 0.774, "gap_change_eV": -0.046, "conduction_edge": {"shift_eV": 0.051, "weight_kept_percent": 99, "on_the_dopant_percent": 0.7}, "valence_edge": {"shift_eV": 0.098, "weight_kept_percent": 97, "on_the_dopant_percent": 1.9}, "next_valleys": [{"band": "conduction", "at": "L", "from_the_edge_when_undoped_eV": 0.421, "change_eV": 0.02}], "free_holes": {"with_the_dopant": {"fermi_level_below_the_valence_edge_eV": 0.283, "fermi_level_below_the_conduction_edge_eV": 1.01, "optical_mass_in_electron_masses": 0.317, "unscreened_plasma_energy_eV": 1.79}, "undoped_in_a_uniform_background": {"gap_change_eV": 0.016, "fermi_level_below_the_valence_edge_eV": 0.295, "optical_mass_in_electron_masses": 0.313, "unscreened_plasma_energy_eV": 1.8}, "undoped_with_rigid_bands": {"fermi_level_below_the_valence_edge_eV": 0.296, "optical_mass_in_electron_masses": 0.312, "unscreened_plasma_energy_eV": 1.8, "states_at_the_fermi_level_per_eV_cm3": 4e+21}, "rigid_bands'_change_with_spin_orbit_coupling": {"fermi_level's_depth_eV": 0.055, "optical_mass_percent": 9}}, "band_at_the_fermi_surface": {"slope_over_the_undoped_band's": 0.99, "at_each_pair_of_k_points": [0.99, 0.99, 0.98, 0.98], "with_only_the_seven_nearest_put_down_to_the_array": 0.97, "with_the_array's_own_slowing": 0.95, "weight_kept_percent": 92, "on_the_dopant_percent": 2.5, "mostly_in_its_shell": "p", "on_the_replaced_atom_when_undoped_percent": 1.3}, "scattering_potential_for_holes_eV_ang3": 64.0}, "TASK, a meta-GGA made for band gaps": {"k_mesh": "6×6×6, shifted off Γ", "spin": "It was run without spin.", "outcome": "Each dopant gives 1 free hole to the host's valence band, or 7.3×10²⁰ cm⁻³.", "undoped_gap_eV": 1.105, "gap_change_eV": -0.049, "conduction_edge": {"shift_eV": 0.055, "weight_kept_percent": 99, "on_the_dopant_percent": 0.5}, "valence_edge": {"shift_eV": 0.104, "weight_kept_percent": 97, "on_the_dopant_percent": 1.7}, "next_valleys": [{"band": "conduction", "at": "L", "from_the_edge_when_undoped_eV": 0.541, "change_eV": 0.023}], "free_holes": {"with_the_dopant": {"fermi_level_below_the_valence_edge_eV": 0.314, "fermi_level_below_the_conduction_edge_eV": 1.371, "optical_mass_in_electron_masses": 0.293, "unscreened_plasma_energy_eV": 1.86}, "undoped_in_a_uniform_background": {"gap_change_eV": 0.018, "fermi_level_below_the_valence_edge_eV": 0.329, "optical_mass_in_electron_masses": 0.289, "unscreened_plasma_energy_eV": 1.87}, "undoped_with_rigid_bands": {"fermi_level_below_the_valence_edge_eV": 0.329, "optical_mass_in_electron_masses": 0.289, "unscreened_plasma_energy_eV": 1.87, "states_at_the_fermi_level_per_eV_cm3": 3.6e+21}}, "band_at_the_fermi_surface": {"slope_over_the_undoped_band's": 0.98, "at_each_pair_of_k_points": [0.99, 0.99, 0.98, 0.98], "with_only_the_seven_nearest_put_down_to_the_array": 0.97, "with_the_array's_own_slowing": 0.95, "weight_kept_percent": 93, "on_the_dopant_percent": 2.3, "mostly_in_its_shell": "p", "on_the_replaced_atom_when_undoped_percent": 1.2}, "scattering_potential_for_holes_eV_ang3": 68.0}, "LAK, a meta-GGA made for gaps and bonding": {"k_mesh": "6×6×6, shifted off Γ", "spin": "It was run without spin.", "outcome": "Each dopant gives 1 free hole to the host's valence band, or 7.3×10²⁰ cm⁻³.", "undoped_gap_eV": 1.112, "gap_change_eV": -0.055, "conduction_edge": {"shift_eV": 0.054, "weight_kept_percent": 99, "on_the_dopant_percent": 0.6}, "valence_edge": {"shift_eV": 0.109, "weight_kept_percent": 96, "on_the_dopant_percent": 2.2}, "next_valleys": [{"band": "conduction", "at": "L", "from_the_edge_when_undoped_eV": 0.451, "change_eV": 0.02}], "free_holes": {"with_the_dopant": {"fermi_level_below_the_valence_edge_eV": 0.274, "fermi_level_below_the_conduction_edge_eV": 1.331, "optical_mass_in_electron_masses": 0.334, "unscreened_plasma_energy_eV": 1.74}, "undoped_in_a_uniform_background": {"gap_change_eV": 0.015, "fermi_level_below_the_valence_edge_eV": 0.289, "optical_mass_in_electron_masses": 0.33, "unscreened_plasma_energy_eV": 1.75}, "undoped_with_rigid_bands": {"fermi_level_below_the_valence_edge_eV": 0.289, "optical_mass_in_electron_masses": 0.329, "unscreened_plasma_energy_eV": 1.75, "states_at_the_fermi_level_per_eV_cm3": 4.1e+21}}, "band_at_the_fermi_surface": {"slope_over_the_undoped_band's": 0.98, "at_each_pair_of_k_points": [0.99, 0.99, 0.98, 0.98], "with_only_the_seven_nearest_put_down_to_the_array": 0.97, "with_the_array's_own_slowing": 0.94, "weight_kept_percent": 91, "on_the_dopant_percent": 2.9, "mostly_in_its_shell": "p", "on_the_replaced_atom_when_undoped_percent": 1.3}, "scattering_potential_for_holes_eV_ang3": 70.0}, "agreement": "The methods agree on the number of free carriers. At the undoped lattice the gap narrows in HSE06, r²SCAN, TASK and LAK. Against the rigid bands', the optical mass changes by no more than 8% in HSE06, r²SCAN, TASK and LAK."}, "run_times": ["PBEsol relaxation of a doped cell in VASP, 6 runs (64 atoms): 171 to 437 s each on 8 vCPUs (AMD EPYC).", "r²SCAN relaxation of a doped cell in VASP (64 atoms): 473 s on 16 vCPUs (AMD EPYC).", "r²SCAN relaxation of a doped cell in VASP (64 atoms): 1,285 s on 32 vCPUs (AMD EPYC).", "r²SCAN bands of the doped cell in VASP (64 atoms): 475 s on 16 vCPUs (AMD EPYC).", "r²SCAN stress of the doped cell in VASP (64 atoms): 497 s on 16 vCPUs (AMD EPYC).", "r²SCAN stress of the undoped cell in VASP (64 atoms): 574 s on 16 vCPUs (AMD EPYC).", "r²SCAN bands of the undoped cell in VASP (64 atoms): 598 s on 16 vCPUs (AMD EPYC).", "r²SCAN bands of the undoped cell with carriers in a uniform background in VASP (64 atoms): 486 s on 16 vCPUs (AMD EPYC).", "TASK bands of the doped cell in VASP (64 atoms): 428 s on 16 vCPUs (Intel Xeon).", "TASK bands of the undoped cell in VASP (64 atoms): 476 s on 16 vCPUs (AMD EPYC).", "TASK bands of the undoped cell with carriers in a uniform background in VASP (64 atoms): 584 s on 16 vCPUs (AMD EPYC).", "LAK bands of the doped cell in VASP (64 atoms): 491 s on 16 vCPUs (AMD EPYC).", "LAK bands of the undoped cell in VASP (64 atoms): 496 s on 16 vCPUs (AMD EPYC).", "LAK bands of the undoped cell with carriers in a uniform background in VASP (64 atoms): 625 s on 16 vCPUs (AMD EPYC).", "HSE06 bands of the doped cell in VASP (64 atoms): 1,390 s on 32 vCPUs (AMD EPYC).", "HSE06 bands of the undoped cell in VASP (64 atoms): 1,135 s on 32 vCPUs (AMD EPYC).", "HSE06 bands of the undoped cell with carriers in a uniform background in VASP (64 atoms): 1,037 s on 32 vCPUs (AMD EPYC)."]}